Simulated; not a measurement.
{"series": "decomposition of an adsorbed fragment, as the crystal changes (reaction: SiCl₂* → SiCl* + Cl*; face: (001)-2×1; cover of the other sites: none; site: the two atoms of one dimer, bridged)", "what_changes": "the crystal", "about": "These values are gathered from the members' own records, and the series may have further members that aren't given here. A pair of members is compared in the methods that have both. The methods disagree on it if two put it in opposite orders, each by more than any stated margin, and it's otherwise too close to tell if one is within that margin. Signs are counted likewise. A percentage is null where the mean size is within the margin. Agreement between methods doesn't show that they're right.", "quantities": [{"quantity": "the barrier from the lowest earlier minimum on the surface to the saddle, in eV", "methods_and_checks": ["Plane-wave PAW DFT on slabs in the DFT code, with no zero-point terms. A learned potential proposed the structures, r²SCAN+rVV10 converged them, and any other method is a single point on those. This sort of step missed our check against measurements. Against a barrier that we estimated from the measured lifetime of SiH₃ on Si(001) and an assumed prefactor, with zero-point terms added and the lowest of our mechanisms, r²SCAN+rVV10 was 0.34 eV too low (36% of its size). On the same structures the error was 0.34 eV (37%) in HSE06-D3(BJ), 0.53 eV (56%) in rev-vdW-DF2, 0.40 eV (43%) in RPBE. RPBE has no dispersion term, so can put a state that dispersion binds, as it does a large adsorbed molecule, far too high. The methods' agreement is therefore also counted without it."], "members": [{"member": "Ge, bridging the two atoms of one dimer (Ge and Ge)", "r²SCAN+rVV10": 0.85, "HSE06-D3(BJ)": 0.91, "rev-vdW-DF2": 0.66, "RPBE": 0.74}, {"member": "Si, bridging the two atoms of one dimer (Si and Si)", "note": "Its own record lists a doubt.", "r²SCAN+rVV10": 0.67, "HSE06-D3(BJ)": 0.74, "rev-vdW-DF2": 0.53, "RPBE": 0.62}], "agreement": {"margin": 0.03, "all methods but RPBE": {"on_each_member's_sign": {"agree": 2, "disagree": 0}, "on_each_pair's_order": {"agree": 1, "disagree": 0}}, "all methods": {"on_each_member's_sign": {"agree": 2, "disagree": 0}, "on_each_pair's_order": {"agree": 1, "disagree": 0}}, "HSE06-D3(BJ) against r²SCAN+rVV10": {"on_each_member's_sign": {"agree": 2, "disagree": 0}, "on_each_pair's_order": {"agree": 1, "disagree": 0}, "mean_difference": 0.065, "mean_absolute_difference_as_percent_of_the_mean_size": 8.6, "mean_absolute_difference_in_changes_between_members_as_percent_of_their_mean_size": 5.6}, "rev-vdW-DF2 against r²SCAN+rVV10": {"on_each_member's_sign": {"agree": 2, "disagree": 0}, "on_each_pair's_order": {"agree": 1, "disagree": 0}, "mean_difference": -0.165, "mean_absolute_difference_as_percent_of_the_mean_size": 21.7, "mean_absolute_difference_in_changes_between_members_as_percent_of_their_mean_size": 27.8}, "RPBE against r²SCAN+rVV10": {"on_each_member's_sign": {"agree": 2, "disagree": 0}, "on_each_pair's_order": {"agree": 1, "disagree": 0}, "mean_difference": -0.08, "mean_absolute_difference_as_percent_of_the_mean_size": 10.5, "mean_absolute_difference_in_changes_between_members_as_percent_of_their_mean_size": 33.3}}}, {"quantity": "the largest rise on the whole way from the reactants to the products, any desorption included, in eV", "methods_and_checks": ["Plane-wave PAW DFT on slabs in the DFT code, with no zero-point terms. A learned potential proposed the structures, r²SCAN+rVV10 converged them, and any other method is a single point on those. This sort of step missed our check against measurements. Against a barrier that we estimated from the measured lifetime of SiH₃ on Si(001) and an assumed prefactor, with zero-point terms added and the lowest of our mechanisms, r²SCAN+rVV10 was 0.34 eV too low (36% of its size). On the same structures the error was 0.34 eV (37%) in HSE06-D3(BJ), 0.53 eV (56%) in rev-vdW-DF2, 0.40 eV (43%) in RPBE. RPBE has no dispersion term, so can put a state that dispersion binds, as it does a large adsorbed molecule, far too high. The methods' agreement is therefore also counted without it."], "members": [{"member": "Ge, bridging the two atoms of one dimer (Ge and Ge)", "r²SCAN+rVV10": 0.85, "HSE06-D3(BJ)": 0.91, "rev-vdW-DF2": 0.66, "RPBE": 0.74}, {"member": "Si, bridging the two atoms of one dimer (Si and Si)", "note": "Its own record lists a doubt.", "r²SCAN+rVV10": 0.67, "HSE06-D3(BJ)": 0.74, "rev-vdW-DF2": 0.53, "RPBE": 0.62}], "agreement": {"margin": 0.03, "all methods but RPBE": {"on_each_member's_sign": {"agree": 2, "disagree": 0}, "on_each_pair's_order": {"agree": 1, "disagree": 0}}, "all methods": {"on_each_member's_sign": {"agree": 2, "disagree": 0}, "on_each_pair's_order": {"agree": 1, "disagree": 0}}, "HSE06-D3(BJ) against r²SCAN+rVV10": {"on_each_member's_sign": {"agree": 2, "disagree": 0}, "on_each_pair's_order": {"agree": 1, "disagree": 0}, "mean_difference": 0.065, "mean_absolute_difference_as_percent_of_the_mean_size": 8.6, "mean_absolute_difference_in_changes_between_members_as_percent_of_their_mean_size": 5.6}, "rev-vdW-DF2 against r²SCAN+rVV10": {"on_each_member's_sign": {"agree": 2, "disagree": 0}, "on_each_pair's_order": {"agree": 1, "disagree": 0}, "mean_difference": -0.165, "mean_absolute_difference_as_percent_of_the_mean_size": 21.7, "mean_absolute_difference_in_changes_between_members_as_percent_of_their_mean_size": 27.8}, "RPBE against r²SCAN+rVV10": {"on_each_member's_sign": {"agree": 2, "disagree": 0}, "on_each_pair's_order": {"agree": 1, "disagree": 0}, "mean_difference": -0.08, "mean_absolute_difference_as_percent_of_the_mean_size": 10.5, "mean_absolute_difference_in_changes_between_members_as_percent_of_their_mean_size": 33.3}}}, {"quantity": "the reaction energy, in eV", "methods_and_checks": ["Plane-wave PAW DFT on slabs in the DFT code, with no zero-point terms. A learned potential proposed the structures, r²SCAN+rVV10 converged them, and any other method is a single point on those. This sort of step missed our check against measurements. Against a barrier that we estimated from the measured lifetime of SiH₃ on Si(001) and an assumed prefactor, with zero-point terms added and the lowest of our mechanisms, r²SCAN+rVV10 was 0.34 eV too low (36% of its size). On the same structures the error was 0.34 eV (37%) in HSE06-D3(BJ), 0.53 eV (56%) in rev-vdW-DF2, 0.40 eV (43%) in RPBE. RPBE has no dispersion term, so can put a state that dispersion binds, as it does a large adsorbed molecule, far too high. The methods' agreement is therefore also counted without it."], "members": [{"member": "Ge, bridging the two atoms of one dimer (Ge and Ge)", "r²SCAN+rVV10": 0.32, "HSE06-D3(BJ)": 0.35, "rev-vdW-DF2": 0.17, "RPBE": 0.29}, {"member": "Si, bridging the two atoms of one dimer (Si and Si)", "note": "Its own record lists a doubt.", "r²SCAN+rVV10": -0.04, "HSE06-D3(BJ)": 0.01, "rev-vdW-DF2": -0.02, "RPBE": 0.08}], "agreement": {"margin": 0.03, "all methods but RPBE": {"on_each_member's_sign": {"agree": 1, "disagree": 0, "too_close_to_tell": 1}, "on_each_pair's_order": {"agree": 1, "disagree": 0}}, "all methods": {"on_each_member's_sign": {"agree": 1, "disagree": 1}, "on_each_pair's_order": {"agree": 1, "disagree": 0}}, "HSE06-D3(BJ) against r²SCAN+rVV10": {"on_each_member's_sign": {"agree": 1, "disagree": 0, "too_close_to_tell": 1}, "on_each_pair's_order": {"agree": 1, "disagree": 0}, "mean_difference": 0.04, "mean_absolute_difference_as_percent_of_the_mean_size": 22.2, "mean_absolute_difference_in_changes_between_members_as_percent_of_their_mean_size": 5.6}, "rev-vdW-DF2 against r²SCAN+rVV10": {"on_each_member's_sign": {"agree": 1, "disagree": 0, "too_close_to_tell": 1}, "on_each_pair's_order": {"agree": 1, "disagree": 0}, "mean_difference": -0.065, "mean_absolute_difference_as_percent_of_the_mean_size": 47.2, "mean_absolute_difference_in_changes_between_members_as_percent_of_their_mean_size": 47.2}, "RPBE against r²SCAN+rVV10": {"on_each_member's_sign": {"agree": 1, "disagree": 1}, "on_each_pair's_order": {"agree": 1, "disagree": 0}, "mean_difference": 0.045, "mean_absolute_difference_as_percent_of_the_mean_size": 41.7, "mean_absolute_difference_in_changes_between_members_as_percent_of_their_mean_size": 41.7}}}]}